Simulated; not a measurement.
{"step": "Ti(CH3)2* → Ti(CH2)(CH3)* + H*", "face": "C49-TiSi₂(021)", "about": "Part of a network of reactions for the thermal atomic layer deposition of TiSi2 on itself. The slab was cut from the crystal at rev-vdW-DF2's lattice (a = 3.537, b = 13.585, c = 3.572 Å), and is 8.6 Å thick, with its lowest 56% of atoms held and Si outermost. In rev-vdW-DF2 it had the lowest surface energy, by only 0.1%, of 34 endings of 9 low-index faces that aren't polar, each in its smallest cell, at chemical potentials midway between those of the film's equilibria with its two neighbouring solids. In rev-vdW-DF2's tests of this slab with Cl, CO and an adatom, a finer k-mesh than the energies' moved an energy of adsorption by up to 0.010 eV (0.7%), a wider cell (where the site was the same) by 0.01 eV (0.8%), and more held layers by 0.04 eV (3.3%), where the percentages are of those energies' mean size. By rev-vdW-DF2's static energies this ending would take up more Si even at the film's Si-poor limit, so a lone fragment here binds to a face that would probably be partly covered. The solid TiSi2 of a cycle's reactions is the usual form, against which this one's static energy is -0.015 eV an atom in rev-vdW-DF2. The film is taken to be this form of the crystal, though it may grow in another, or be amorphous.", "method": "Plane-wave PAW DFT in our DFT code. rev-vdW-DF2 made the structures and vibrations, from starts that learned potentials proposed, and r²SCAN+rVV10, optB88-vdW and RPBE are single points on those structures. optB88-vdW is close kin to rev-vdW-DF2, so their agreement shows little, and RPBE has no dispersion, so it binds large fragments too weakly. A star marks what is adsorbed. Each fragment is alone in its cell on a clean face, where a film that grows is crowded and rough. Energies are electronic, with no zero-point energy unless they say so. The slab is Ti30Si60, with its lowest 50 atoms held, in a cell of 1.36 nm² by 25 Å, with a dipole correction. Its k-mesh is 2×2 shifted for structures and 3×3 for energies, which are extrapolated from a Gaussian smearing of 0.2 eV. Each energy had a search for lower electronic states. rev-vdW-DF2's also tested for a magnet, and the other methods have spin only where it found one. Wavenumbers are with the slab held still, so by the reduced mass the stretch of a bond to one of its atoms is too low, by up to about half where that atom is much the lighter. Reactants and products are each at their lowest found, and apart, from runs that aren't among those timed here. Atoms count as bonded within 1.22 times the sum of their covalent radii plus 0.1 Å, and hollows of different stacking aren't told apart.", "search": "The learned potential PET-MAD began 18 scans and 40 guesses with the bonds half made, and refined the lowest, which it also tried at 24 other places. Another learned potential climbed from 32 copies of the lowest tops. A second search began from a low pose of Ti(CH3)2* that DFT had relaxed, and DFT also tried pulling that apart. DFT tried 2 of the lowest paths, and a lower one may exist. Moves between sites and conformers are taken to be faster than the step. One calculator jumped between all these structures, which is the likely cause of any warning on its trajectory's energy.", "known_errors": ["Against 15 barriers of small molecules on Ru, Rh, Ir and NiAl, derived from measurements (three are those of functionals that match molecular beams, one of them RPBE), the mean absolute error was 0.41 eV (46% of the mean size) in rev-vdW-DF2, 0.50 (55%) in r²SCAN+rVV10, 0.35 (39%) in optB88-vdW and 0.16 (18%) in RPBE. On average rev-vdW-DF2 put the 7 from the gas 0.56 eV (77%) too low, the 5 splittings on the surface 0.29 eV (31%) too low and the 3 recombinations 0.28 eV (22%) too high. In rev-vdW-DF2, 29 differences between them of over 0.2 eV (0.87 on average) were 58% off, and 86% had the right sign. So rev-vdW-DF2 missed our pass mark (0.2 eV and 25%, with differences under 50% off and 85% right in sign). RPBE met it. Trends between faces are barely tested. No measured case had a halogen, a precursor or a large ligand, or was on Mo or a silicide.", "In all 26 whole reactions that were checked against tabulated enthalpies (of metal halides, carbonyls and RuO₄), all four methods put the way from the gaseous precursor to the film too far uphill, by a mean 1.6 to 1.9 eV a molecule (47% to 57% of the mean size). Their spread doesn't show this error, and how it's shared among the steps is unknown.", "A random 162 steps were searched again on PET-MAD alone, about three times as hard and from another seed. In rev-vdW-DF2 its top was over 0.1 eV lower (about 14% of a typical barrier) in 24, and that much higher in 11. Only 10 of the lower ones were converged saddles that lead to the products, and those were at most 0.5 eV lower.", "As a test of the program alone, VASP made r²SCAN+rVV10 single points on the same structures for 1099 steps of smaller fragments without spin. Its barriers differed from our DFT code's by a mean 0.004 eV (0.6% of their mean size), and by at most 0.03."], "outcome": "The top is a saddle that was converged on DFT's forces, with a negative curvature along its mode. DFT relaxations from its two sides gave the structures before and after it. Those could stop at 0.05 eV/Å, so either may be a shelf and no true minimum.", "top_above_the_reactants_eV": {"rev-vdW-DF2": 0.69, "r²SCAN+rVV10": 0.78, "optB88-vdW": 0.73, "RPBE": 0.82, "range": "0.13 eV, 17% of their mean size (0.09 eV without RPBE)"}, "reaction_energy_eV": {"rev-vdW-DF2": -0.24, "r²SCAN+rVV10": -0.32, "optB88-vdW": -0.24, "RPBE": -0.11, "range": "0.21 eV, 92% of their mean size (0.08 eV without RPBE)", "signs": "agree"}, "rates": {"about": "By transition-state theory, at kT/h over the highest in free energy of the top and the two sides, with no tunnelling, diffusion or count of equivalent paths. Where two fragments meet, a constant is per site, and is to be multiplied by both coverages. The adsorbate's atoms vibrate harmonically on a rigid slab, with imaginary modes and those under 50 cm⁻¹ raised to that, which understates the entropy of what is loosely bound.", "°C": [200, 300, 400], "forward": {"rev-vdW-DF2_zero_point_change_to_the_top_eV": -0.18, "rev-vdW-DF2_prefactor_over_the_top_at_300_°C_per_s": "6.0e+12", "log10_rate_constant_per_s": {"rev-vdW-DF2": [7.3, 8.3, 9.1], "r²SCAN+rVV10": [6.4, 7.6, 8.4], "optB88-vdW": [6.8, 7.9, 8.7], "RPBE": [5.9, 7.1, 8.0], "range": [1.4, 1.2, 1.1], "range_without_RPBE": [0.9, 0.7, 0.7]}}, "backward": {"rev-vdW-DF2_zero_point_change_to_the_top_eV": 0.0, "rev-vdW-DF2_prefactor_over_the_top_at_300_°C_per_s": "3.6e+12", "log10_rate_constant_per_s": {"rev-vdW-DF2": [2.6, 4.3, 5.6], "r²SCAN+rVV10": [0.8, 2.9, 4.3], "optB88-vdW": [2.1, 3.9, 5.2], "RPBE": [2.5, 4.3, 5.5], "range": [1.8, 1.4, 1.3], "range_without_RPBE": [1.8, 1.4, 1.3]}}}, "in_rev-vdW-DF2": {"apart": {"Ti(CH3)2*": "Ti to 4 Si and 2 Ti; C to 1 Si (×2)", "Ti(CH2)(CH3)*": "Ti to 3 Si and 3 Ti; C to 1 Si and 2 Ti", "H*": "H to 1 Si"}, "along_the_path": {"before": {"eV_against_the_top_on_the_structures_mesh": -0.35, "parting_C2–H3_Å": 1.14, "bonded": "Ti to 4 Si and 2 Ti; C to 1 Si and 1 Ti; H to 1 Ti"}, "top": {"eV_against_the_top_on_the_structures_mesh": 0.0, "parting_C2–H3_Å": 1.59, "bonded": "Ti to 4 Si and 2 Ti; C to 1 Si and 1 Ti; H to 1 Si and 1 Ti"}, "after": {"eV_against_the_top_on_the_structures_mesh": -0.31, "parting_C2–H3_Å": 2.5, "bonded": "Ti to 4 Si and 2 Ti; C to 1 Si and 1 Ti; H to 1 Si and 1 Ti"}}, "at_the_top": {"bonds_to_the_slab_Å": {"Ti1–Si(s)": [2.54, 2.66, 2.69, 2.84], "Ti1–Ti(s)": [2.85, 2.85], "C2–Si(s)": [1.95], "C2–Ti(s)": [2.33], "H3–Si(s)": [1.83], "H3–Ti(s)": [1.87]}, "own_bonds_Å": {"Ti1–C2": 2.22, "Ti1–H4": 2.0, "C2–H4": 1.12, "C2–H5": 1.11, "Ti1–C6": 2.1, "C6–H7": 1.1, "C6–H8": 1.11, "C6–H9": 1.1}, "bader_charge_e": -0.31, "bader_charges_e": {"Ti1": 1.33, "C2": -1.08, "H3": -0.23, "H4": 0.04, "H5": 0.08, "C6": -0.47, "H7": 0.01, "H8": -0.01, "H9": 0.01}, "work_function_eV": {"clean": 4.95, "with_it": 4.63}, "d_band_centre_of_the_bonded_atoms_when_clean_eV": 1.01, "largest_move_of_a_slab_atom_Å": 0.22, "wavenumbers_cm-1": "899i 76 106 162 175 195 221 342 361 378 402 488 530 555 711 829 943 1085 1346 1368 1371 1427 2721 2873 2903 2959 3014", "structure_Å": "Ti1 0.00 0.00 0.74; C2 -1.70 1.42 0.88; H3 -1.35 2.92 0.48; H4 -1.13 1.25 1.83; H5 -2.65 1.86 1.25; C6 0.70 0.15 2.72; H7 1.69 -0.34 2.69; H8 0.01 -0.51 3.28; H9 0.79 1.11 3.25; Si(s) -0.40 -0.42 -1.89; Ti(s) -0.62 2.13 -1.05; Ti(s) 2.15 -0.25 -1.12; Si(s) -2.43 0.10 -0.35; Si(s) 0.47 -2.28 -0.27; Si(s) 1.82 2.07 0.04; Si(s) -0.74 4.59 0.04"}}, "notes_on_the_results": {"doubts": ["Ti(CH3)2* is 0.12 eV higher in rev-vdW-DF2 in the lowest pose found with no bond past the usual limit."]}, "run_times": ["a search for a fragment's poses with the learned potential PET-MAD (99 atoms): 688 s on 16 vCPUs (Intel Xeon).", "a search for a step's saddles with the learned potential PET-MAD, 2 runs (99 atoms): 1,120 to 2,030 s each on 16 vCPUs (AMD EPYC).", "rev-vdW-DF2 search for a saddle and its ends in our DFT code, with the learned potential PET-MAD choosing the steps, 3 runs (99 atoms): 967 to 2,507 s each on 16 vCPUs (AMD EPYC, Intel Xeon).", "rev-vdW-DF2 relaxation of a slab in our DFT code (90 atoms): 52 s on 16 vCPUs (Intel Xeon).", "rev-vdW-DF2 single point on a slab in our DFT code, with a search for lower electronic states, 3 runs (90 to 99 atoms): 31 to 283 s each on 16 vCPUs (AMD EPYC, Intel Xeon).", "r²SCAN+rVV10 single point on a slab in our DFT code, with a search for lower electronic states, 2 runs (90 to 99 atoms): 119 to 191 s each on 16 vCPUs (AMD EPYC).", "optB88-vdW single point on a slab in our DFT code, with a search for lower electronic states, 2 runs (90 to 99 atoms): 33 to 48 s each on 16 vCPUs (AMD EPYC).", "RPBE single point on a slab in our DFT code, with a search for lower electronic states, 2 runs (90 to 99 atoms): 44 to 51 s each on 16 vCPUs (AMD EPYC).", "searches for saddles and their ends with a learned potential, and not DFT (99 atoms): 32 s on one shared H100.", "rev-vdW-DF2 force constants of an adsorbate by finite differences in our DFT code, 2 runs (99 atoms): 627 to 1,680 s each on 16 vCPUs (AMD EPYC, Intel Xeon)."]}